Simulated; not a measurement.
{"formula": "ScCoNiAl", "space_group": "F-43m", "property": "magnetic ground state among collinear orders", "method": {"name": "r²SCAN", "program": "our DFT code", "known_error": "On metals of V to Ni other than oxides and halides in our tests, it told rightly whether a magnet has a net moment or is an antiferromagnet in 82 of 96, made strong magnets' net moments 14% too large on average, and gave moments to 13 of 22 that have no magnetic order. Its competing phases and elements may have used one too. Put on one zero, their energies agreed within 0.13 meV per atom in nine of ten, but about one magnetic run in fifty ended in another state."}, "notes": ["The moments are spins alone, and a site's is that within a sphere whose radius is about 0.4 of its atom's shortest bond.", "r²SCAN can give a metal moments that are too large, or that the real one lacks, and can choose the wrong order."], "caution": "Some of these results are doubtful; see the notes after them.", "structure": {"cell": {"a": 6.014}, "sites": [["Sc", "4a", 0, 0, 0], ["Co", "4c", 0.25, 0.25, 0.25], ["Ni", "4d", 0.75, 0.75, 0.75], ["Al", "4b", 0.5, 0.5, 0.5]], "relaxed_in": "r²SCAN", "starting_structure": "a calculated one from the Open Quantum Materials Database"}, "values": {"magnetic_order": "antiferromagnetic", "kind_of_order_is_decided_in_this_method": false, "net_moment_μB_per_formula_unit": 0.0, "site_moments_μB": {"Co": [1.34, -1.34], "Ni": [0.19, -0.19]}, "list_of_orders": [{"order": "the ground state's order (spins opposed in 2/3 of the Co–Co pairs at 4.25 Å and none at 6.01 Å)", "energy_meV_per_magnetic_atom": -3.3}, {"order": "parallel spins", "energy_meV_per_magnetic_atom": 0}, {"order": "spins opposed in 1/3 of the Co–Co pairs at 4.25 Å and 1/3 at 6.01 Å", "energy_meV_per_magnetic_atom": 64}, {"order": "spins opposed in 2/3 of the Co–Co pairs at 4.25 Å and 1/3 at 6.01 Å", "energy_meV_per_magnetic_atom": 74}]}, "ground_state": {"method": "r²SCAN", "program": "our DFT code", "energy_above_hull_meV_per_atom": 0}, "repeats": [{"of": "relaxation and ground state", "report": ["VASP relaxed ScCoNiAl again in r²SCAN, from our DFT code's structure but with its own starting spins, with VASP's own PAW files and energies of the elements. Our DFT code's values are in brackets.", "It has space group F-43m, with a = 6.012 Å (6.014 Å).", "Formation energy: −0.549 eV per atom (−0.548).", "Volume: 13.58 Å³ per atom (13.60).", "Gap: 0.00 eV (0.00).", "Net moment: 0.00 μB per formula unit (0.00).", "Largest site moment: 1.35 μB (1.34).", "Magnetism: antiferromagnetic, with no net moment. Spins are opposed in 2/3 of the Co–Co pairs at 4.25 Å and in none at 6.01 Å. The spins form alternating (100) layers, 3.0 Å apart. The moments within atomic spheres, whose radii are about 0.4 of each atom's shortest bond and so grow with it, are Co ±1.35, Ni ±0.20 μB.", "This is the lowest state found from seven collinear starts. On the structure relaxed from parallel spins, rougher runs with fewer k-points give the states these energies in meV per Co, by the share of Co–Co pairs that are opposed: parallel, 0; this order (2/3 at 4.25 Å and none at 6.01 Å), +2.3; 1/3 at 4.25 Å and 1/3 at 6.01 Å, +63; 2/3 at 4.25 Å and 1/3 at 6.01 Å, +75. With each relaxed and with the full k-points, this state lies 6.4 meV per Co below parallel spins. The list leaves out further states, from +179 up.", "This order strains the crystal by up to 0.3%, which is averaged out in the structure above."], "run_times": {"this_calculation": ["VASP, r²SCAN single point, 8 runs (light settings): from 39 s (4 atoms, 5×5×5 k-mesh, spin-polarised) to 11 min (8 atoms, 432 k-points, spin-polarised) on 4 vCPUs, summing to 33 min.", "VASP, r²SCAN single point, 3 runs (spin-polarised): from 11 min to 13 min (both of those: 16 atoms, 216 k-points, light settings) on 16 vCPUs (Intel Xeon), summing to 37 min.", "The learned potential PET-OMat, finite-difference Hessian to precondition DFT's relaxation, 3 runs: from 7 s (4 atoms) to 11 s (8 atoms) on 4 vCPUs (AMD EPYC), summing to 27 s.", "VASP, r²SCAN relaxation (4 atoms, 7×7×7 k-mesh, spin-polarised, 2 steps): 2.4 min on 4 vCPUs (Intel Xeon).", "VASP, r²SCAN relaxation, 2 runs (spin-polarised): 8.5 min (4 atoms, 2,000 k-points, 6 steps) and 18 min (8 atoms, 1,000 k-points, 3 steps) on 16 vCPUs (AMD EPYC).", "VASP, r²SCAN single point with band energies (8 atoms, 1,000 k-points, bands at 123 k-points, spin-polarised): 16 min on 16 vCPUs (Intel Xeon).", "Together these used 23 vCPU-hours."]}}], "notes_on_the_results": {"notes": ["By their coarse meshes of k-points, the list's energies can be several meV off.", "The magnetic order is undecided, since the lowest states are too close to rank with confidence. One of them has a net moment of 1.0 μB per formula unit, and the values are for another. Spins are opposed in 2/3 of the Co–Co pairs at 4.25 Å and in none at 6.01 Å. The spins form alternating (100) layers, 3.0 Å apart.", "This is the lowest state found from seven collinear starts. The list's distances and energies, per Co, are from rougher runs with fewer k-points, on the structure relaxed from parallel spins. With the two compared states relaxed and with the full k-points, this state lies 4.0 meV per Co below parallel spins. The list leaves out further states, from +177 up."]}}